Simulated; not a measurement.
{"material": "amorphous SiO₂/largely crystalline HfO₂ with an oxide layer of 50% Yb and 50% Zr, at 3.6×10¹⁴ cations/cm²", "family": "thinner and thicker dipole layers between amorphous silica and largely crystalline hafnia", "design": {"dopant": "Zr", "codopant": "Yb", "share": 50, "cations": 4}, "added_cations_1e14_per_cm2": {"Yb": 1.81, "Zr": 1.81}, "method": "Learned potentials made this structure. NEP89 quenched the two films, and PET-MAD relaxed them, and then, with every mass set to 25 u, melted the middle of the stack at 5000 K, held it at 3200 K for 4.5 ps, cooled it to 1400 K in 9 ps and then to 100 K, and relaxed it. r²SCAN in VASP at 420 eV (PAW, Γ point, dipole correction) then relaxed it for up to 12 steps, towards 0.12 eV/Å. Atoms tagged 0 stayed where the potentials put them, and those tagged 2 moved as one body. A threshold shift is the vacuum step of a blank, which is the same stack with a layer of HfO₂, less this stack's. The learned potential is poor for open 4f shells, so it melted Lu in place of Yb, and only the DFT relaxation tells the two apart. There Yb is trivalent, with its 4f electrons held in the core, so their levels are left out of the gap. Our DFT code has no PAW file of Eu, Gd or Yb with 4f in the core, so VASP calculated these cells. The undoped ones are our DFT code's. The blank's layer has as many cations as this one. What HSE06 adds to the blank is taken from a blank with eight. No cell was tested for whether bonds still join the silica to the hafnia.", "check_against_measurements": "At this dose the method failed its check. With La, Al and Y, mean shifts from the blank were 0.165 V off, where predicting no shift gives 0.166, though the three came out in the measured order. From the stack with no layer, which wasn't the check's zero, they were 0.05 V off. The measured values were interpolated or scaled from other doses, and the other elements and quantities are unchecked at this one. No measured shift was compared for Yb. No measured shift was compared for Zr.", "limits": "There is no silicon channel, gate metal or fixed charge, and the layer was put at the interface by hand. The potentials have no explicit long-range electrostatics. PET-MAD's energies favour large dipoles more than r²SCAN's do, so it probably exaggerates differences between layers. The slab's free faces can set its gap. The melt's height is fixed by an assumed volume for each oxide, which the added thickness mostly repeats.", "note": "This is one small glass. Its step scatters from glass to glass by 0.6 to 1.2 V, depending on the layer, so only the mean of many is a prediction. A state's shares are of its weight inside VASP's PAW spheres, and another division would give other shares.", "zero_of_the_shifts": "The blank only adds HfO₂ to HfO₂, which should shift nothing, yet its vacuum step lies 0.21 ± 0.05 V from that of the stack with no layer, for an unknown cause. So the zero of these shifts is unsure by about that much, and those from the blank were mostly more negative than the measured ones. This layer's mean shift is negative from the blank and positive from the stack with no layer, so the calculation doesn't show which way it moves a threshold.", "threshold_shift_of_all_cells_V": {"mean": -0.121, "standard_error": 0.069, "cells": 128, "mean_from_the_stack_with_no_layer": 0.092}, "r2SCAN": {"vacuum_step_hafnia_less_silica_eV": -1.268, "slab_gap_eV": 4.179, "highest_filled_state_shares": {"O": 0.94, "Si": 0.0, "Hf": 0.03, "Yb": 0.0, "Zr": 0.02}, "lowest_empty_state_shares": {"O": 0.17, "Si": 0.01, "Hf": 0.45, "Yb": 0.22, "Zr": 0.15}, "threshold_shift_V": -1.208, "largest_force_left_eV_per_angstrom": 0.149, "dopants": {"Yb": {"effective_coordination_number": 5.45, "oxygen_bond_angstrom": 2.214, "share_of_its_oxygens_on_Si": 0.27, "share_of_its_oxygens_on_Hf": 0.82}, "Zr": {"effective_coordination_number": 4.5, "oxygen_bond_angstrom": 2.05, "share_of_its_oxygens_on_Si": 0.3, "share_of_its_oxygens_on_Hf": 0.7}}, "Si_O_Si_bridges": 43, "oxygens_on_one_Si": 10, "O_O_bonds": 0}, "structure_from_the_learned_potentials": {"cell_angstrom": [10.5, 10.5, 28.0], "elements": "O O O O O O Si Si Si O O O Si O Si Si Si Si O O O O O Si O O O Si O O Si O O O Si O O O Si O O Si O O O O O Si Si O Si O O O O O Si O O Si O Si O Si Si Si O O Si O O O O Hf Hf O Hf Hf O O Hf O O O Hf O O O O O O O Hf O Hf O O O O O Hf Hf O O O Hf Hf Hf O Hf O Hf O O O Hf O Hf O O O O O Hf O O O O O Hf O O Hf O Hf O O O Hf O O Hf Hf O O Yb Zr O Yb O O O Zr O O", "tags": "11001100000011010001100001110101101101101100000100001011100001010101011112222112122221212122212121222122211211112112121221211112221211111111221211111111111", "positions_angstrom": [[1.285, 6.429, 11.178], [3.514, 5.314, 10.677], [2.245, 6.961, 6.139], [9.739, 0.756, 5.353], [9.831, 1.904, 10.154], [7.803, 10.427, 9.559], [4.377, 3.445, 6.921], [8.325, 4.834, 6.701], [2.793, 5.748, 7.068], [3.972, 4.904, 6.288], [1.731, 2.239, 8.991], [9.006, 8.667, 5.68], [3.448, 10.258, 15.896], [3.461, 9.97, 12.35], [6.05, 4.673, 8.929], [8.546, 0.958, 10.605], [5.438, 9.182, 6.757], [8.047, 7.608, 6.478], [8.058, 1.578, 7.124], [1.674, 1.273, 11.377], [4.154, 7.896, 10.766], [2.16, 9.079, 7.89], [0.265, 2.458, 6.929], [9.608, 6.411, 8.712], [4.755, 3.789, 8.481], [6.721, 4.039, 10.291], [5.767, 8.721, 12.87], [10.408, 9.458, 11.551], [3.973, 8.956, 6.082], [4.963, 4.118, 15.084], [6.451, 1.424, 7.001], [7.353, 1.792, 11.272], [0.37, 1.118, 17.26], [10.213, 9.863, 7.56], [10.211, 6.459, 11.6], [1.163, 3.821, 10.882], [1.187, 9.284, 5.482], [5.643, 6.17, 9.408], [2.26, 0.47, 12.682], [9.506, 5.06, 7.814], [9.345, 6.126, 10.269], [2.098, 5.05, 11.394], [5.422, 9.258, 8.4], [1.712, 4.614, 7.539], [3.032, 2.526, 6.807], [6.487, 8.022, 6.351], [5.645, 2.652, 6.289], [4.131, 6.568, 9.815], [9.346, 2.083, 6.263], [3.34, 6.514, 8.38], [2.411, 8.58, 6.354], [6.914, 4.845, 7.548], [9.925, 8.002, 12.058], [8.411, 7.38, 8.086], [0.54, 9.442, 10.062], [9.192, 10.477, 11.714], [0.921, 2.294, 10.382], [0.404, 7.352, 8.483], [8.251, 6.157, 5.764], [1.647, 2.975, 7.562], [6.047, 0.08, 6.198], [4.724, 9.134, 11.717], [5.942, 1.275, 8.534], [6.654, 3.196, 11.71], [10.173, 9.781, 5.939], [6.164, 10.383, 9.343], [8.738, 3.546, 5.779], [5.425, 10.235, 10.746], [0.667, 8.96, 8.504], [2.675, 1.768, 13.65], [0.873, 7.089, 14.454], [3.356, 8.954, 16.849], [7.027, 6.274, 17.59], [1.938, 4.191, 21.115], [8.935, 4.185, 21.121], [0.186, 0.05, 20.823], [0.192, 6.774, 22.216], [5.584, 5.521, 16.37], [3.873, 6.034, 17.303], [7.189, 5.3, 20.836], [8.952, 0.036, 17.06], [7.189, 0.051, 20.83], [5.441, 5.631, 22.647], [0.171, 2.771, 20.632], [3.688, 1.522, 22.216], [7.327, 3.845, 16.7], [1.936, 0.382, 22.633], [9.013, 5.168, 15.292], [5.435, 2.819, 22.601], [8.996, 9.328, 18.94], [1.946, 8.074, 22.579], [3.705, 8.024, 20.628], [0.182, 1.523, 22.215], [8.402, 1.363, 15.643], [3.696, 6.776, 22.216], [8.676, 1.48, 18.492], [8.942, 8.072, 22.593], [0.035, 3.821, 17.068], [1.942, 5.635, 22.639], [1.93, 2.821, 22.582], [5.442, 9.436, 21.112], [0.291, 7.936, 18.442], [8.938, 0.376, 22.641], [3.691, 0.051, 20.821], [5.446, 8.073, 22.591], [6.502, 8.89, 14.767], [0.395, 5.126, 14.516], [5.441, 4.186, 21.124], [1.915, 6.638, 18.805], [3.531, 7.937, 18.489], [7.336, 9.244, 16.837], [7.018, 2.752, 18.479], [5.433, 0.376, 22.639], [8.659, 9.044, 14.545], [10.006, 5.387, 12.748], [7.185, 1.522, 22.223], [5.42, 8.648, 18.945], [8.937, 9.436, 21.114], [5.095, 3.113, 12.23], [8.944, 5.629, 22.645], [3.696, 2.772, 20.635], [7.482, 3.585, 13.064], [3.693, 5.298, 20.831], [7.327, 8.075, 18.486], [5.786, 1.295, 18.326], [1.925, 9.168, 19.043], [4.904, 10.102, 15.164], [8.929, 2.82, 22.599], [7.184, 2.769, 20.638], [1.94, 9.44, 21.108], [8.876, 4.008, 18.998], [0.188, 5.297, 20.83], [1.927, 5.107, 17.432], [10.347, 3.046, 14.373], [10.421, 2.546, 18.56], [10.406, 9.038, 16.707], [2.005, 10.245, 14.996], [5.926, 7.088, 15.268], [8.95, 5.313, 17.37], [1.975, 3.597, 18.801], [0.186, 8.022, 20.63], [7.194, 6.776, 22.223], [3.81, 3.49, 13.666], [7.195, 8.021, 20.633], [0.918, 9.909, 12.804], [1.379, 1.993, 15.588], [0.147, 8.834, 14.68], [2.134, 4.171, 15.549], [3.963, 2.169, 18.544], [9.099, 6.837, 18.708], [3.272, 1.253, 16.647], [5.353, 3.875, 18.893], [8.377, 3.192, 14.815], [2.405, 4.758, 12.976], [0.329, 6.269, 16.938]]}, "structure_after_r2SCAN": {"cell_angstrom": [10.5, 10.5, 28.0], "elements": "O O O O O O Si Si Si O O O Si O Si Si Si Si O O O O O Si O O O Si O O Si O O O Si O O O Si O O Si O O O O O Si Si O Si O O O O O Si O O Si O Si O Si Si Si O O Si O O O O Hf Hf O Hf Hf O O Hf O O O Hf O O O O O O O Hf O Hf O O O O O Hf Hf O O O Hf Hf Hf O Hf O Hf O O O Hf O Hf O O O O O Hf O O O O O Hf O O Hf O Hf O O O Hf O O Hf Hf O O Yb Zr O Yb O O O Zr O O", "tags": "11001100000011010001100001110101101101101100000100001011100001010101011112222112122221212122212121222122211211112112121221211112221211111111221211111111111", "positions_angstrom": [[1.247, 6.365, 11.226], [3.471, 5.261, 10.64], [2.245, 6.961, 6.139], [9.739, 0.756, 5.353], [9.805, 1.833, 10.128], [7.813, 10.354, 9.479], [4.377, 3.445, 6.921], [8.325, 4.834, 6.701], [2.793, 5.748, 7.068], [3.972, 4.904, 6.288], [1.731, 2.239, 8.991], [9.006, 8.667, 5.68], [3.39, 9.863, 15.784], [3.446, 9.842, 12.253], [6.05, 4.673, 8.929], [8.512, 0.891, 10.548], [5.438, 9.182, 6.757], [8.047, 7.608, 6.478], [8.058, 1.578, 7.124], [1.673, 1.22, 11.287], [4.126, 7.846, 10.724], [2.16, 9.079, 7.89], [0.265, 2.458, 6.929], [9.608, 6.411, 8.712], [4.755, 3.789, 8.481], [6.676, 4.006, 10.291], [5.791, 8.566, 12.782], [10.326, 9.385, 11.533], [3.973, 8.956, 6.082], [4.945, 3.746, 14.959], [6.451, 1.424, 7.001], [7.272, 1.703, 11.137], [0.311, 0.559, 17.042], [10.213, 9.863, 7.56], [10.167, 6.368, 11.627], [1.08, 3.792, 10.838], [1.187, 9.284, 5.482], [5.641, 6.159, 9.413], [2.236, 0.332, 12.519], [9.506, 5.06, 7.814], [9.326, 6.126, 10.263], [2.065, 4.978, 11.369], [5.422, 9.258, 8.4], [1.712, 4.614, 7.539], [3.032, 2.526, 6.807], [6.487, 8.022, 6.351], [5.645, 2.652, 6.289], [4.117, 6.517, 9.806], [9.346, 2.083, 6.263], [3.34, 6.514, 8.38], [2.411, 8.58, 6.354], [6.914, 4.845, 7.548], [9.9, 7.927, 12.111], [8.411, 7.38, 8.086], [0.483, 9.402, 10.061], [9.11, 10.404, 11.689], [0.879, 2.262, 10.349], [0.404, 7.352, 8.483], [8.251, 6.157, 5.764], [1.647, 2.975, 7.562], [6.047, 0.08, 6.198], [4.745, 9.044, 11.66], [5.942, 1.275, 8.534], [6.538, 3.072, 11.642], [10.173, 9.781, 5.939], [6.167, 10.371, 9.332], [8.738, 3.546, 5.779], [5.454, 10.181, 10.743], [0.667, 8.96, 8.504], [2.614, 1.496, 13.62], [0.906, 6.77, 14.321], [3.37, 8.542, 16.72], [7.008, 5.78, 17.396], [1.887, 3.574, 20.902], [8.884, 3.568, 20.908], [0.135, -0.568, 20.61], [0.14, 6.157, 22.003], [5.563, 5.173, 16.157], [3.859, 5.591, 17.124], [7.138, 4.683, 20.623], [8.907, -0.529, 16.742], [7.138, -0.566, 20.617], [5.39, 5.013, 22.434], [0.12, 2.154, 20.419], [3.636, 0.904, 22.003], [7.318, 3.358, 16.539], [1.885, -0.236, 22.42], [8.941, 4.767, 15.171], [5.384, 2.202, 22.387], [8.963, 8.756, 18.731], [1.895, 7.457, 22.366], [3.654, 7.406, 20.414], [0.132, 0.905, 22.002], [8.431, 0.967, 15.455], [3.645, 6.159, 22.002], [8.602, 0.907, 18.219], [8.891, 7.454, 22.38], [0.01, 3.225, 16.867], [1.891, 5.017, 22.426], [1.879, 2.204, 22.369], [5.391, 8.819, 20.898], [0.248, 7.405, 18.245], [8.887, -0.241, 22.428], [3.64, -0.566, 20.608], [5.395, 7.455, 22.378], [6.458, 8.592, 14.693], [0.335, 4.838, 14.46], [5.39, 3.568, 20.911], [1.864, 6.116, 18.586], [3.497, 7.424, 18.291], [7.224, 8.776, 16.716], [6.98, 2.181, 18.255], [5.382, -0.241, 22.426], [8.685, 8.904, 14.608], [9.903, 5.27, 12.731], [7.134, 0.905, 22.01], [5.382, 8.098, 18.768], [8.886, 8.818, 20.901], [4.97, 2.948, 12.142], [8.893, 5.012, 22.432], [3.644, 2.155, 20.422], [7.374, 3.386, 13.0], [3.642, 4.681, 20.618], [7.297, 7.55, 18.312], [5.72, 0.78, 18.017], [1.868, 8.615, 18.847], [4.856, 9.753, 15.06], [8.878, 2.202, 22.386], [7.132, 2.152, 20.425], [1.889, 8.823, 20.894], [8.839, 3.421, 18.803], [0.137, 4.68, 20.617], [1.93, 4.589, 17.276], [10.325, 2.769, 14.162], [10.334, 1.94, 18.354], [10.402, 8.482, 16.548], [1.947, 9.813, 14.927], [5.868, 6.766, 15.09], [8.904, 4.755, 17.212], [1.937, 3.071, 18.616], [0.134, 7.405, 20.417], [7.143, 6.159, 22.009], [3.681, 3.245, 13.613], [7.144, 7.403, 20.42], [0.889, 9.839, 12.715], [1.245, 1.644, 15.449], [0.234, 8.524, 14.535], [2.144, 3.742, 15.382], [3.921, 1.672, 18.342], [9.088, 6.282, 18.482], [3.166, 0.862, 16.481], [5.332, 3.309, 18.74], [8.344, 2.795, 14.65], [2.361, 4.573, 12.924], [0.336, 5.67, 16.661]]}, "run_times": ["melt and quench of 2 cells with the learned potential PET-MAD, 64 runs (155 atoms): 2,494 to 3,785 s each on 4 vCPUs (AMD EPYC, Intel Xeon).", "r²SCAN relaxation in VASP, 128 runs (155 atoms): 905 to 5,719 s each on 16 vCPUs (AMD EPYC, Intel Xeon).", "HSE06 single point in VASP, 4 runs (155 atoms): 1,157 to 1,692 s each on 16 vCPUs (AMD EPYC, Intel Xeon)."]}